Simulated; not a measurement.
{"material": "amorphous Al₀.₅Si₀.₅O₁.₂₇N₀.₃₂ on InAlAs₂", "family": "amorphous insulators on silicon, germanium and other cubic channels", "design": {"channel": "InAlAs2", "host": "Al", "guest": "Si", "share": 0.5, "nitrogen": 0.2}, "what": "one periodic stack of amorphous Al₀.₅Si₀.₅O₁.₂₇N₀.₃₂ and InAlAs₂(001), with two interfaces", "formula": "Al57In24As40N23O93Si33", "method": "A stack is periodic, with two abrupt interfaces on InAlAs₂(001), and has no native oxide, interlayer, hydrogen or fixed charge. Both of the channel's faces end in Al and In. The insulator has just enough extra anions to take the electrons of the faces' cut bonds. The channel is an unstrained, ordered cell of eight atoms, and not a random alloy. The insulator was melted and quenched between the faces by the learned potential PET-MAD, with every mass set to 25 u, under restraints that keep the channel whole, its back bonds free of anions, the anions apart and the film unpolarised. Then r²SCAN relaxed it for up to about eight steps at one k-point, with the channel's inner planes held, and lined up the two sides by the potentials at their atoms. The insulator's edges are medians over 6 cells of the glass alone, which PET-MAD quenched and r²SCAN relaxed. They are from PBE0 with 1/ε∞ of exact exchange, in one snapshot of PET-MAD's zero-point and 300 K vibrations. The channel's edges are HSE06's at r²SCAN's lattice, with the valence edge raised as spin–orbit coupling raises r²SCAN's. The code is our DFT code, but for the channel's lattice and spin–orbit shift and the glass's ε∞, which are VASP's.", "check_against_measurements": {"summary": "This method failed its check, against internal photoemission from one group on 12 channels and photoemission from seven groups on silicon. Between channels, a change in the insulator's conduction edge over the channel's valence edge was 0.68 eV off (root mean square), where 0.5 was allowed and predicting no change gives 0.70. A change of insulator was 0.69 eV off for electrons, against 0.64, and 0.87 for holes, against 0.92. Without silica, both were about twice as far off as predicting no change. Against internal photoemission, the conduction edges of insulators other than silica lay 0.5 eV too low on silicon, on average, and 0.5 eV too high on germanium. Barriers for holes were 0.7 eV too high on average, and Al₂O₃'s and HfO₂'s on silicon 0.9 to 2.3 eV too high. Nine of the alloy channels weren't compared, SiGe among them. The channel's gap, which the barrier for electrons subtracts, is unchecked, as are the density, the permittivity and the bonds.", "properties": {}}, "caveats": ["The potential feels no long-range field, and it sets where the ions near the interface end up, and so the interface's dipole. Melting eight pairs again in r²SCAN moved their mean barriers by up to 0.7 eV, and the standard errors leave that out.", "A stack has a gap if r²SCAN gives it over 0.3 eV at its one k-point. The others are averaged in, and the mean is unsound if they are the majority.", "By our own rule, a cell is partly crystallised if its cations' strongest Bragg peak is over half a perfect crystal's. Glassy ones have 0.15 to 0.4 of it, and some lie between.", "The hybrid's gaps of these glasses can miss those of real films by about 2 eV either way. Silica's is 9.9 eV against a measured 8.9 (Afanas'ev and Stesmans, 2000)."], "against_photoemission": "This very pair wasn't compared. In the check's Al₂O₃ on InAlAs₂, the insulator's conduction edge over the channel's valence edge is 0.50 eV below one group's measured value, and the barrier for holes is 1.56 eV above what follows from that group's gap of the insulator. Nitrogen moves the valence edge, and this design may miss by another amount.", "this_stack": {"electron_barrier_ev": 1.898, "hole_barrier_ev": 3.637, "r2scan_gap_at_one_k_point_ev": 1.829}, "mean_of_all_stacks": {"electron_barrier_ev": 2.315, "hole_barrier_ev": 3.218, "percent_with_a_gap": 100.0}, "partly_crystallised": false, "strongest_bragg_peak_of_the_cations": 0.214, "mean_atom_of_the_channel_faces": {"bonds_to_insulator_anions": 2.062, "bonds_to_insulator_cations": 0.312, "bonds_along_the_face": 0.0, "share_with_under_four_bonds": 0.0}, "largest_force_left_ev_angstrom": 0.13, "quench_ps": 13.8, "structure_from_learned_potential": {"lattice_angstrom": [[11.771, 0.0, 0.0], [0.0, 11.771, 0.0], [0.0, 0.0, 34.178]], "sites_fractional": [["Al", 0.9766, 0.9861, 0.4396], ["In", 0.2691, 0.2716, 0.4282], ["Al", 0.0521, 0.5265, 0.4383], ["In", 0.2596, 0.7484, 0.436], ["Al", 0.5131, 0.0232, 0.4335], ["In", 0.7399, 0.2312, 0.4223], ["Al", 0.4947, 0.5068, 0.4264], ["In", 0.7744, 0.7855, 0.4238], ["As", 0.1145, 0.3799, 0.3879], ["As", 0.3955, 0.1339, 0.3874], ["As", 0.1146, 0.876, 0.3951], ["As", 0.3922, 0.6405, 0.3846], ["As", 0.614, 0.3774, 0.3867], ["As", 0.8984, 0.1209, 0.3866], ["As", 0.6055, 0.8776, 0.3875], ["As", 0.9031, 0.6279, 0.3936], ["Al", 0.0045, 0.2525, 0.3444], ["In", 0.2492, 0.0009, 0.3482], ["Al", 0.0074, 0.7538, 0.3466], ["In", 0.2542, 0.5058, 0.3457], ["Al", 0.5029, 0.2523, 0.3426], ["In", 0.7504, 0.0012, 0.345], ["Al", 0.5047, 0.7543, 0.3423], ["In", 0.7596, 0.5074, 0.3469], ["As", 0.1142, 0.125, 0.3014], ["As", 0.3858, 0.375, 0.3014], ["As", 0.1142, 0.625, 0.3014], ["As", 0.3858, 0.875, 0.3014], ["As", 0.6142, 0.125, 0.3014], ["As", 0.8858, 0.375, 0.3014], ["As", 0.6142, 0.625, 0.3014], ["As", 0.8858, 0.875, 0.3014], ["Al", 0.0, 0.0, 0.2583], ["In", 0.25, 0.25, 0.2583], ["Al", 0.0, 0.5, 0.2583], ["In", 0.25, 0.75, 0.2583], ["Al", 0.5, 0.0, 0.2583], ["In", 0.75, 0.25, 0.2583], ["Al", 0.5, 0.5, 0.2583], ["In", 0.75, 0.75, 0.2583], ["As", 0.1142, 0.375, 0.2152], ["As", 0.3858, 0.125, 0.2152], ["As", 0.1142, 0.875, 0.2152], ["As", 0.3858, 0.625, 0.2152], ["As", 0.6142, 0.375, 0.2152], ["As", 0.8858, 0.125, 0.2152], ["As", 0.6142, 0.875, 0.2152], ["As", 0.8858, 0.625, 0.2152], ["Al", 0.0, 0.25, 0.1722], ["In", 0.25, 0.0, 0.1722], ["Al", 0.0, 0.75, 0.1722], ["In", 0.25, 0.5, 0.1722], ["Al", 0.5, 0.25, 0.1722], ["In", 0.75, 0.0, 0.1722], ["Al", 0.5, 0.75, 0.1722], ["In", 0.75, 0.5, 0.1722], ["As", 0.1142, 0.125, 0.1291], ["As", 0.3858, 0.375, 0.1291], ["As", 0.1142, 0.625, 0.1291], ["As", 0.3858, 0.875, 0.1291], ["As", 0.6142, 0.125, 0.1291], ["As", 0.8858, 0.375, 0.1291], ["As", 0.6142, 0.625, 0.1291], ["As", 0.8858, 0.875, 0.1291], ["Al", 0.0056, 0.0006, 0.087], ["In", 0.2586, 0.2443, 0.0832], ["Al", 0.0005, 0.4944, 0.0853], ["In", 0.2579, 0.7439, 0.0859], ["Al", 0.4964, 0.0061, 0.087], ["In", 0.754, 0.251, 0.0854], ["Al", 0.5024, 0.4925, 0.0844], ["In", 0.7541, 0.744, 0.0883], ["As", 0.124, 0.3747, 0.0422], ["As", 0.3981, 0.1234, 0.0367], ["As", 0.1321, 0.8872, 0.0454], ["As", 0.3968, 0.6229, 0.0404], ["As", 0.6154, 0.3626, 0.0394], ["As", 0.8996, 0.1299, 0.0438], ["As", 0.6188, 0.8794, 0.0512], ["As", 0.8702, 0.6092, 0.0443], ["Al", 0.0152, 0.2486, 0.9977], ["In", 0.2984, 0.9617, 0.9964], ["Al", 0.0149, 0.7396, 0.019], ["In", 0.2409, 0.5178, 0.9976], ["Al", 0.5417, 0.215, 0.9889], ["In", 0.7546, 0.0007, 0.0104], ["Al", 0.5143, 0.7679, 0.0035], ["In", 0.6992, 0.522, 0.9935], ["Si", 0.6744, 0.0217, 0.9324], ["N", 0.2312, 0.4238, 0.856], ["Al", 0.9058, 0.7215, 0.584], ["Si", 0.2757, 0.5008, 0.4748], ["O", 0.365, 0.2483, 0.8316], ["Si", 0.0783, 0.4004, 0.5104], ["Si", 0.6024, 0.6574, 0.9313], ["O", 0.9541, 0.379, 0.8168], ["Si", 0.131, 0.1426, 0.4995], ["Al", 0.0458, 0.1076, 0.8457], ["Si", 0.5624, 0.7375, 0.7004], ["O", 0.2158, 0.1535, 0.7559], ["O", 0.2335, 0.0021, 0.9393], ["O", 0.1627, 0.2674, 0.6763], ["O", 0.5935, 0.5659, 0.458], ["N", 0.0411, 0.2601, 0.5167], ["O", 0.8482, 0.7548, 0.7596], ["Si", 0.4184, 0.585, 0.5481], ["Si", 0.4055, 0.8933, 0.507], ["O", 0.9094, 0.0555, 0.6761], ["O", 0.3752, 0.4374, 0.4477], ["O", 0.9534, 0.401, 0.7385], ["Al", 0.8366, 0.9957, 0.5613], ["Al", 0.0205, 0.6519, 0.9515], ["Si", 0.9803, 0.4242, 0.9366], ["Si", 0.6213, 0.5014, 0.7815], ["Si", 0.2393, 0.4728, 0.8101], ["Si", 0.0527, 0.3015, 0.6524], ["O", 0.3476, 0.4681, 0.9418], ["O", 0.2401, 0.1697, 0.4742], ["O", 0.1186, 0.4491, 0.9407], ["Al", 0.3104, 0.2394, 0.6829], ["Si", 0.6931, 0.9554, 0.8097], ["O", 0.5614, 0.9004, 0.81], ["O", 0.3672, 0.4444, 0.7927], ["O", 0.9443, 0.7771, 0.9734], ["N", 0.4212, 0.8555, 0.9743], ["O", 0.6118, 0.6626, 0.6005], ["O", 0.3422, 0.4806, 0.7081], ["O", 0.6064, 0.1272, 0.7351], ["Al", 0.3844, 0.4541, 0.6526], ["Al", 0.8471, 0.3234, 0.7154], ["N", 0.8902, 0.5724, 0.576], ["O", 0.4052, 0.2728, 0.7274], ["O", 0.3791, 0.8967, 0.8918], ["O", 0.3585, 0.7833, 0.4837], ["Al", 0.2549, 0.7842, 0.7602], ["N", 0.7386, 0.4006, 0.6868], ["O", 0.1023, 0.1711, 0.9671], ["O", 0.7623, 0.3185, 0.8567], ["Si", 0.7947, 0.4763, 0.5589], ["O", 0.4416, 0.9864, 0.4745], ["O", 0.9146, 0.1817, 0.853], ["O", 0.8096, 0.2095, 0.7476], ["Si", 0.6288, 0.492, 0.6923], ["N", 0.1582, 0.1024, 0.5467], ["O", 0.8035, 0.865, 0.6934], ["O", 0.2018, 0.3908, 0.4881], ["O", 0.5911, 0.7798, 0.7432], ["O", 0.4167, 0.0721, 0.7782], ["Al", 0.7457, 0.0467, 0.4795], ["Al", 0.4612, 0.1319, 0.7328], ["O", 0.0113, 0.873, 0.6523], ["O", 0.9756, 0.9229, 0.737], ["O", 0.7587, 0.5145, 0.7771], ["N", 0.8461, 0.9189, 0.4594], ["O", 0.051, 0.7047, 0.6049], ["O", 0.848, 0.0146, 0.613], ["N", 0.5744, 0.6187, 0.8095], ["Al", 0.4092, 0.9464, 0.8073], ["Si", 0.4599, 0.8555, 0.9263], ["O", 0.7239, 0.7278, 0.4896], ["Al", 0.7977, 0.8507, 0.5073], ["Si", 0.8372, 0.8745, 0.7386], ["O", 0.9626, 0.3742, 0.8926], ["O", 0.8066, 0.6729, 0.8334], ["Si", 0.2397, 0.0484, 0.7265], ["O", 0.7586, 0.9011, 0.845], ["Si", 0.5815, 0.5162, 0.6059], ["O", 0.3828, 0.8025, 0.789], ["Al", 0.6713, 0.628, 0.8499], ["O", 0.7229, 0.5239, 0.5213], ["O", 0.435, 0.6897, 0.7004], ["O", 0.7022, 0.1035, 0.8961], ["N", 0.758, 0.9698, 0.7647], ["N", 0.9314, 0.8272, 0.8982], ["O", 0.515, 0.8706, 0.5357], ["O", 0.0126, 0.1934, 0.618], ["Si", 0.9126, 0.8871, 0.9429], ["O", 0.6417, 0.0884, 0.4448], ["O", 0.1191, 0.9094, 0.5834], ["Si", 0.2481, 0.2794, 0.8582], ["Al", 0.0286, 0.5191, 0.5912], ["Si", 0.0106, 0.4323, 0.7782], ["O", 0.632, 0.1036, 0.9715], ["N", 0.7867, 0.9494, 0.9521], ["Al", 0.0794, 0.9234, 0.7766], ["Al", 0.5282, 0.7535, 0.7882], ["N", 0.24, 0.8281, 0.6436], ["O", 0.4749, 0.4085, 0.8822], ["Si", 0.1115, 0.8246, 0.6208], ["O", 0.5397, 0.6426, 0.5275], ["Al", 0.313, 0.7088, 0.6208], ["O", 0.6916, 0.1034, 0.8118], ["Al", 0.281, 0.9815, 0.654], ["Al", 0.8582, 0.9033, 0.6482], ["O", 0.2127, 0.6081, 0.8091], ["Al", 0.2877, 0.1364, 0.8018], ["O", 0.3066, 0.9359, 0.5372], ["Si", 0.8985, 0.3244, 0.8551], ["N", 0.5397, 0.4845, 0.6521], ["Al", 0.7531, 0.1693, 0.8559], ["O", 0.2522, 0.2657, 0.9045], ["Al", 0.5241, 0.7553, 0.5646], ["O", 0.2359, 0.675, 0.7274], ["Si", 0.4827, 0.4235, 0.9298], ["Si", 0.0868, 0.6619, 0.8082], ["O", 0.9332, 0.2665, 0.6752], ["O", 0.4988, 0.3035, 0.9523], ["O", 0.9207, 0.5465, 0.9422], ["Si", 0.648, 0.6132, 0.4973], ["Al", 0.2495, 0.9621, 0.8842], ["O", 0.9052, 0.1261, 0.5524], ["N", 0.5884, 0.516, 0.9421], ["O", 0.3407, 0.5401, 0.5143], ["O", 0.3684, 0.313, 0.6454], ["Al", 0.4571, 0.3759, 0.8334], ["Si", 0.886, 0.1437, 0.6396], ["O", 0.8854, 0.8373, 0.5512], ["Al", 0.8055, 0.7818, 0.8721], ["Si", 0.3166, 0.615, 0.6961], ["Al", 0.7311, 0.3507, 0.6369], ["N", 0.6975, 0.6901, 0.8964], ["O", 0.0284, 0.686, 0.8487], ["O", 0.803, 0.1894, 0.4798], ["Si", 0.1092, 0.0643, 0.9385], ["Si", 0.2256, 0.9956, 0.5685], ["O", 0.0132, 0.9766, 0.9535], ["O", 0.0465, 0.0576, 0.4759], ["O", 0.813, 0.7772, 0.6228], ["O", 0.045, 0.4202, 0.6298], ["Al", 0.8833, 0.2408, 0.518], ["N", 0.3537, 0.0773, 0.6949], ["O", 0.2882, 0.0393, 0.6083], ["N", 0.1865, 0.5923, 0.4532], ["O", 0.0263, 0.0069, 0.8117], ["N", 0.2192, 0.9311, 0.7524], ["O", 0.1064, 0.0737, 0.8908], ["O", 0.4748, 0.4875, 0.5765], ["O", 0.1632, 0.1997, 0.8317], ["O", 0.3014, 0.016, 0.8357], ["O", 0.1556, 0.0299, 0.6863], ["Si", 0.0619, 0.7761, 0.8839], ["N", 0.7013, 0.4447, 0.5965], ["Al", 0.4258, 0.414, 0.7434], ["O", 0.992, 0.5772, 0.7855], ["O", 0.0998, 0.4647, 0.5515], ["O", 0.1106, 0.7759, 0.7841], ["Al", 0.0233, 0.9732, 0.6914], ["O", 0.5787, 0.387, 0.8052], ["O", 0.4857, 0.7201, 0.918], ["Al", 0.6852, 0.7235, 0.6412], ["O", 0.1537, 0.8619, 0.8676], ["O", 0.1469, 0.4171, 0.7801], ["O", 0.8499, 0.3573, 0.546], ["N", 0.2949, 0.5834, 0.6483], ["Al", 0.2369, 0.416, 0.9117], ["O", 0.1024, 0.6382, 0.995], ["O", 0.7737, 0.213, 0.6285], ["O", 0.5861, 0.8162, 0.6624], ["O", 0.1154, 0.6977, 0.9176], ["Si", 0.7215, 0.113, 0.7588], ["Al", 0.842, 0.6323, 0.7859], ["O", 0.9921, 0.461, 0.4794], ["N", 0.7294, 0.9787, 0.5257], ["O", 0.933, 0.3375, 0.969], ["O", 0.5755, 0.9334, 0.921], ["N", 0.3847, 0.6977, 0.5757], ["O", 0.6298, 0.7024, 0.9774], ["Al", 0.0411, 0.1775, 0.5659], ["O", 0.6645, 0.6369, 0.6862], ["N", 0.5616, 0.4869, 0.7364]]}, "structure_after_r2scan": {"lattice_angstrom": [[11.771, 0.0, 0.0], [0.0, 11.771, 0.0], [0.0, 0.0, 34.178]], "sites_fractional": [["Al", 0.9643, 0.9828, 0.4396], ["In", 0.2584, 0.2679, 0.4271], ["Al", 0.0409, 0.5247, 0.4367], ["In", 0.2501, 0.7444, 0.4358], ["Al", 0.5031, 0.0201, 0.4329], ["In", 0.7302, 0.2294, 0.4216], ["Al", 0.4832, 0.5026, 0.4258], ["In", 0.7632, 0.7816, 0.423], ["As", 0.1065, 0.3774, 0.387], ["As", 0.3883, 0.133, 0.3869], ["As", 0.1078, 0.8749, 0.3953], ["As", 0.3842, 0.6383, 0.3844], ["As", 0.6073, 0.3766, 0.3864], ["As", 0.8912, 0.1203, 0.3867], ["As", 0.5971, 0.8753, 0.387], ["As", 0.896, 0.6284, 0.3927], ["Al", 0.9997, 0.2491, 0.344], ["In", 0.2453, 0.9978, 0.3481], ["Al", 0.0045, 0.7526, 0.3464], ["In", 0.2494, 0.5013, 0.3455], ["Al", 0.4994, 0.2496, 0.3424], ["In", 0.7464, 0.9972, 0.3451], ["Al", 0.4999, 0.75, 0.342], ["In", 0.7558, 0.5047, 0.3467], ["As", 0.1142, 0.125, 0.3014], ["As", 0.3858, 0.375, 0.3014], ["As", 0.1142, 0.625, 0.3014], ["As", 0.3858, 0.875, 0.3014], ["As", 0.6142, 0.125, 0.3014], ["As", 0.8858, 0.375, 0.3014], ["As", 0.6142, 0.625, 0.3014], ["As", 0.8858, 0.875, 0.3014], ["Al", 0.0, 0.0, 0.2583], ["In", 0.25, 0.25, 0.2583], ["Al", 0.0, 0.5, 0.2583], ["In", 0.25, 0.75, 0.2583], ["Al", 0.5, 0.0, 0.2583], ["In", 0.75, 0.25, 0.2583], ["Al", 0.5, 0.5, 0.2583], ["In", 0.75, 0.75, 0.2583], ["As", 0.1142, 0.375, 0.2152], ["As", 0.3858, 0.125, 0.2152], ["As", 0.1142, 0.875, 0.2152], ["As", 0.3858, 0.625, 0.2152], ["As", 0.6142, 0.375, 0.2152], ["As", 0.8858, 0.125, 0.2152], ["As", 0.6142, 0.875, 0.2152], ["As", 0.8858, 0.625, 0.2152], ["Al", 0.0, 0.25, 0.1722], ["In", 0.25, 0.0, 0.1722], ["Al", 0.0, 0.75, 0.1722], ["In", 0.25, 0.5, 0.1722], ["Al", 0.5, 0.25, 0.1722], ["In", 0.75, 0.0, 0.1722], ["Al", 0.5, 0.75, 0.1722], ["In", 0.75, 0.5, 0.1722], ["As", 0.1142, 0.125, 0.1291], ["As", 0.3858, 0.375, 0.1291], ["As", 0.1142, 0.625, 0.1291], ["As", 0.3858, 0.875, 0.1291], ["As", 0.6142, 0.125, 0.1291], ["As", 0.8858, 0.375, 0.1291], ["As", 0.6142, 0.625, 0.1291], ["As", 0.8858, 0.875, 0.1291], ["Al", 0.0058, 0.9982, 0.0867], ["In", 0.2569, 0.2448, 0.0833], ["Al", 0.9989, 0.4944, 0.0851], ["In", 0.2554, 0.7459, 0.0858], ["Al", 0.4961, 0.0046, 0.0861], ["In", 0.7515, 0.252, 0.0857], ["Al", 0.502, 0.4926, 0.084], ["In", 0.7531, 0.7448, 0.0881], ["As", 0.119, 0.3707, 0.0413], ["As", 0.3918, 0.1197, 0.0357], ["As", 0.1271, 0.8819, 0.0429], ["As", 0.3927, 0.6223, 0.0402], ["As", 0.6094, 0.3569, 0.0382], ["As", 0.8946, 0.1266, 0.0447], ["As", 0.6137, 0.8744, 0.0495], ["As", 0.864, 0.6041, 0.0442], ["Al", 0.0118, 0.2378, 0.9982], ["In", 0.2871, 0.9625, 0.9923], ["Al", 0.0094, 0.7309, 0.0173], ["In", 0.238, 0.5144, 0.9983], ["Al", 0.5332, 0.2075, 0.9879], ["In", 0.7498, 0.9991, 0.0101], ["Al", 0.5053, 0.7653, 0.0017], ["In", 0.6957, 0.5138, 0.9917], ["Si", 0.6667, 0.0132, 0.932], ["N", 0.2134, 0.4095, 0.8556], ["Al", 0.8907, 0.7189, 0.5831], ["Si", 0.2626, 0.4958, 0.4734], ["O", 0.3455, 0.2369, 0.8305], ["Si", 0.0638, 0.3961, 0.5084], ["Si", 0.5909, 0.6459, 0.9309], ["O", 0.9282, 0.382, 0.8161], ["Si", 0.1166, 0.1396, 0.4988], ["Al", 0.0186, 0.0993, 0.8465], ["Si", 0.5424, 0.7306, 0.6992], ["O", 0.1951, 0.1463, 0.7558], ["O", 0.218, 0.001, 0.9305], ["O", 0.1431, 0.2631, 0.6759], ["O", 0.5787, 0.5631, 0.458], ["N", 0.0249, 0.2569, 0.5151], ["O", 0.8275, 0.7464, 0.7573], ["Si", 0.4012, 0.5809, 0.5473], ["Si", 0.3916, 0.8919, 0.5068], ["O", 0.8865, 0.0504, 0.6754], ["O", 0.3629, 0.4328, 0.4465], ["O", 0.9331, 0.3947, 0.7376], ["Al", 0.8199, 0.9928, 0.56], ["Al", 0.0093, 0.6349, 0.9507], ["Si", 0.9662, 0.4093, 0.9353], ["Si", 0.6005, 0.4948, 0.7804], ["Si", 0.2174, 0.4617, 0.8103], ["Si", 0.0325, 0.2936, 0.6519], ["O", 0.3359, 0.4577, 0.9411], ["O", 0.2235, 0.1637, 0.472], ["O", 0.1028, 0.4396, 0.9378], ["Al", 0.2911, 0.2345, 0.6821], ["Si", 0.6764, 0.9475, 0.8088], ["O", 0.5447, 0.8922, 0.8091], ["O", 0.3449, 0.4347, 0.7921], ["O", 0.9332, 0.7616, 0.9722], ["N", 0.4102, 0.8521, 0.972], ["O", 0.593, 0.6588, 0.6001], ["O", 0.3235, 0.4736, 0.7074], ["O", 0.5856, 0.1178, 0.7341], ["Al", 0.3643, 0.4485, 0.6516], ["Al", 0.826, 0.3171, 0.7149], ["N", 0.8731, 0.5692, 0.5753], ["O", 0.3856, 0.2658, 0.7265], ["O", 0.3784, 0.881, 0.888], ["O", 0.3486, 0.78, 0.4838], ["Al", 0.2356, 0.7802, 0.7583], ["N", 0.7185, 0.395, 0.686], ["O", 0.1004, 0.1497, 0.9717], ["O", 0.7378, 0.314, 0.8561], ["Si", 0.7765, 0.4735, 0.5586], ["O", 0.4324, 0.9826, 0.4741], ["O", 0.8884, 0.179, 0.846], ["O", 0.788, 0.2024, 0.7464], ["Si", 0.6083, 0.4862, 0.6915], ["N", 0.1472, 0.1067, 0.5465], ["O", 0.7815, 0.8587, 0.6918], ["O", 0.188, 0.386, 0.4865], ["O", 0.5718, 0.7732, 0.7419], ["O", 0.3957, 0.0623, 0.7768], ["Al", 0.7334, 0.0444, 0.4784], ["Al", 0.4406, 0.1245, 0.7319], ["O", 0.9914, 0.8731, 0.6511], ["O", 0.9538, 0.9166, 0.7359], ["O", 0.7381, 0.5071, 0.7756], ["N", 0.8332, 0.915, 0.4585], ["O", 0.0347, 0.7094, 0.6029], ["O", 0.8288, 0.0107, 0.6118], ["N", 0.556, 0.6119, 0.8085], ["Al", 0.3952, 0.9384, 0.8064], ["Si", 0.4542, 0.8449, 0.9248], ["O", 0.7082, 0.7248, 0.4896], ["Al", 0.7829, 0.848, 0.5064], ["Si", 0.8164, 0.867, 0.737], ["O", 0.9406, 0.3632, 0.8912], ["O", 0.7878, 0.6658, 0.8317], ["Si", 0.2177, 0.0441, 0.7252], ["O", 0.7437, 0.8914, 0.8432], ["Si", 0.5626, 0.5121, 0.6053], ["O", 0.3646, 0.7975, 0.7868], ["Al", 0.6532, 0.621, 0.8491], ["O", 0.7041, 0.52, 0.5211], ["O", 0.4147, 0.684, 0.6995], ["O", 0.6892, 0.0933, 0.8946], ["N", 0.7385, 0.9625, 0.7634], ["N", 0.9158, 0.8193, 0.8975], ["O", 0.4967, 0.8704, 0.5378], ["O", 0.9942, 0.1857, 0.6176], ["Si", 0.9035, 0.8751, 0.9431], ["O", 0.6315, 0.0867, 0.4431], ["O", 0.1017, 0.9165, 0.5833], ["Si", 0.2301, 0.2655, 0.8584], ["Al", 0.0068, 0.5053, 0.5889], ["Si", 0.9888, 0.4279, 0.7774], ["O", 0.6232, 0.0956, 0.9702], ["N", 0.7809, 0.9447, 0.9519], ["Al", 0.058, 0.9162, 0.7756], ["Al", 0.5095, 0.7457, 0.7868], ["N", 0.221, 0.8259, 0.6424], ["O", 0.4586, 0.3986, 0.881], ["Si", 0.0926, 0.8274, 0.6196], ["O", 0.5222, 0.6415, 0.5272], ["Al", 0.2888, 0.703, 0.6196], ["O", 0.6709, 0.0955, 0.8106], ["Al", 0.2625, 0.9784, 0.6528], ["Al", 0.8384, 0.8995, 0.6471], ["O", 0.1915, 0.5972, 0.8094], ["Al", 0.2669, 0.1242, 0.8015], ["O", 0.2877, 0.9352, 0.535], ["Si", 0.8741, 0.3197, 0.8534], ["N", 0.5199, 0.4787, 0.6512], ["Al", 0.7322, 0.1644, 0.8543], ["O", 0.2386, 0.2537, 0.9046], ["Al", 0.5033, 0.7519, 0.5651], ["O", 0.2166, 0.6672, 0.727], ["Si", 0.471, 0.4134, 0.9287], ["Si", 0.0681, 0.6555, 0.8068], ["O", 0.913, 0.2605, 0.6746], ["O", 0.4879, 0.2925, 0.9506], ["O", 0.9054, 0.5308, 0.9432], ["Si", 0.6311, 0.6114, 0.4973], ["Al", 0.2482, 0.9412, 0.8823], ["O", 0.8899, 0.1235, 0.5519], ["N", 0.5775, 0.5047, 0.941], ["O", 0.3263, 0.5343, 0.5132], ["O", 0.348, 0.3077, 0.6444], ["Al", 0.4367, 0.3654, 0.8326], ["Si", 0.8657, 0.1377, 0.6385], ["O", 0.8689, 0.8347, 0.5505], ["Al", 0.7903, 0.7731, 0.8713], ["Si", 0.2967, 0.6076, 0.6954], ["Al", 0.712, 0.346, 0.636], ["N", 0.6843, 0.6801, 0.8956], ["O", 0.0092, 0.6832, 0.8468], ["O", 0.7903, 0.1873, 0.4791], ["Si", 0.09, 0.0561, 0.9377], ["Si", 0.2117, 0.9969, 0.5676], ["O", 0.0116, 0.9543, 0.9552], ["O", 0.0323, 0.0506, 0.4771], ["O", 0.7941, 0.7733, 0.6214], ["O", 0.0238, 0.4101, 0.6279], ["Al", 0.8675, 0.2389, 0.5178], ["N", 0.3329, 0.072, 0.694], ["O", 0.2778, 0.0359, 0.6073], ["N", 0.1749, 0.5888, 0.452], ["O", 0.0087, 0.9972, 0.8119], ["N", 0.195, 0.9247, 0.7494], ["O", 0.0413, 0.0902, 0.8958], ["O", 0.4575, 0.4831, 0.5755], ["O", 0.1453, 0.182, 0.8333], ["O", 0.2869, 0.0037, 0.835], ["O", 0.1339, 0.029, 0.6847], ["Si", 0.0447, 0.768, 0.8833], ["N", 0.6833, 0.4417, 0.5961], ["Al", 0.4058, 0.4066, 0.7431], ["O", 0.9733, 0.573, 0.7832], ["O", 0.0841, 0.4605, 0.5496], ["O", 0.0939, 0.7693, 0.7829], ["Al", 0.0025, 0.9703, 0.6908], ["O", 0.5556, 0.3794, 0.803], ["O", 0.4734, 0.7081, 0.918], ["Al", 0.6679, 0.7194, 0.6407], ["O", 0.1357, 0.8583, 0.8684], ["O", 0.1243, 0.4076, 0.7801], ["O", 0.8347, 0.3552, 0.5463], ["N", 0.2742, 0.5777, 0.6477], ["Al", 0.2243, 0.4043, 0.9114], ["O", 0.0962, 0.6287, 0.9932], ["O", 0.7546, 0.2087, 0.6272], ["O", 0.5651, 0.8098, 0.6612], ["O", 0.0987, 0.6844, 0.9152], ["Si", 0.7009, 0.105, 0.7579], ["Al", 0.8214, 0.6253, 0.7843], ["O", 0.9795, 0.4584, 0.4773], ["N", 0.714, 0.9759, 0.5241], ["O", 0.9272, 0.3178, 0.9672], ["O", 0.5708, 0.9209, 0.9202], ["N", 0.3643, 0.6921, 0.5751], ["O", 0.6189, 0.6936, 0.9764], ["Al", 0.0254, 0.1749, 0.5651], ["O", 0.6454, 0.631, 0.6852], ["N", 0.5402, 0.4821, 0.7353]]}, "definitions": "The barrier for holes is the channel's valence edge less the insulator's, and that for electrons is the insulator's conduction edge less the channel's. By our own rule, the glass's valence edge passes over one filled level for every 20 anions, which in oxides usually puts it 0.2 to 0.7 eV under the highest, and with nitrogen can put it further. Its conduction edge passes over up to as many empty levels that are spread over fewer than ten atoms.", "run_times": ["r²SCAN and HSE06 on the channel's crystal in our DFT code (8 atoms): 322 s on 16 vCPUs (Intel Xeon).", "melt, quench and vibrations of the glass with PET-MAD, 6 runs (124 atoms): 2,225 to 3,241 s each on 4 vCPUs (AMD EPYC).", "r²SCAN relaxation of the glass in our DFT code, 6 runs (124 atoms): 115 to 308 s each on 16 vCPUs (AMD EPYC, Intel Xeon).", "levels of the glass in our DFT code, once with HSE06 and twice with dielectric-dependent PBE0, 6 runs (124 atoms): 202 to 381 s each on 16 vCPUs (AMD EPYC, Intel Xeon).", "melt and quench of the insulator on the channel with PET-MAD, 10 runs (270 atoms): 601 to 1,486 s each on 16 vCPUs (AMD EPYC, Intel Xeon).", "r²SCAN relaxation of the stack in our DFT code, 10 runs (270 atoms): 194 to 520 s each on 16 vCPUs (AMD EPYC, Intel Xeon)."]}